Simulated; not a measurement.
{"title": "Ligand swap with a co-reactant, on α-cristobalite SiO₂(101) with 4.9 single silanols per nm²: first As(OEt)₃ binds at O–H and loses OEt as EtOH; and in this step Sb(SiMe₃)₃ binds to the grafted group, whose OEt leaves with one SiMe₃", "sort": "ligand swap with a co-reactant", "process": "Steps of this sort occur in a co-reactant's half-cycle of atomic layer deposition. These molecules and this surface are one of many combinations that were calculated for comparison, and need not be a working process.", "equation": "O–As(OEt)₂* + Sb(SiMe₃)₃ → O–As(OEt)(Sb(SiMe₃)₂)* + SiMe₃(OEt)", "notation": "A star marks what is bound to the surface. The atoms before a grafted atom count the surface's hydrogens that its ligands have taken, and it may be bonded to more. OEt is ethoxo and SiMe₃ is trimethylsilyl.", "surface": "α-cristobalite SiO₂(101) with 4.9 single silanols per nm², carrying the product of O–H* + As(OEt)₃ → O–As(OEt)₂* + EtOH. Its As atom is bonded to one O of the face's own", "molecules": ["As(OEt)₃, triethoxyarsine", "Sb(SiMe₃)₃, tris(trimethylsilyl)antimony"], "series": [{"series": "on α-cristobalite SiO₂(101) with 4.9 single silanols per nm²: first M(OEt)₃ binds at O–H and loses OEt as EtOH; and in this step Sb(SiMe₃)₃ binds to the grafted group, whose OEt leaves with one SiMe₃", "what_changes": "the central atom M", "here": "As"}, {"series": "on α-cristobalite SiO₂(101) with 4.9 single silanols per nm²: first As(OEt)₃ binds at O–H and loses OEt as EtOH; and in this step a molecule binds to the grafted group, whose OEt leaves with one SiMe₃", "what_changes": "the molecule", "here": "Sb(SiMe₃)₃"}], "method": {"slab": "The slab was cut from the bulk crystal, with two sheets of tetrahedra. Its lowest layers are held at the bulk's places, and their cut bonds are capped with H. Its top was annealed with the learned potential PET-MAD-S 1.6, and r²SCAN+rVV10 then chose among several forms. The cell has r²SCAN+rVV10's own lattice constants. For this record DFT relaxed all but the 40 held atoms of the slab's 128 (Si₃₂AsC₄H₂₅O₆₆), in a periodic cell of 12.86 by 12.86 Å at 99° (1.63 nm²) that is 30 Å high.", "dft": "Plane-wave PAW DFT in our DFT code, with a cutoff of 540 eV (around which the plane waves fade out), the Γ point alone, Gaussian smearing of 0.01 eV and a dipole correction. Each gas is one molecule in a box, at the same cutoff. Structures were converged on r²SCAN+rVV10's own forces, to 0.03 eV/Å unless a doubt says otherwise, by our optimiser, in which a learned potential only chooses the next point. Each energy is then a single point with a search for lower electronic states, magnetic ones included. The values in HSE06-D3(BJ), rev-vdW-DF2, RPBE and ωB97M-V are such single points on r²SCAN+rVV10's structures, and not those methods' own minima or saddles. RPBE has no dispersion term, so can put a state that dispersion binds, as it does a large adsorbed molecule, far too high.", "search": "Paths were searched with the potential PET-MAD (PET-MAD-S 1.6, learned from r²SCAN without spin), with D3(BJ) added. From 2 choices of reacting atoms it relaxed 224 poses with the bonds half made, tried to climb from 39 of them to saddles, and drove the bonds from 20 other starts, and found 20 paths, repeats included. A second learned potential made 169 further searches for saddles and relaxed 200 poses of the adsorbed gas. The path that is given began as the second potential's proposal. 9 of the lowest paths were then tried in DFT. The record gives one that runs downhill from the gas if there is one, and otherwise the lowest, preferring those without side reactions. Each saddle has a negative curvature in DFT, and was followed down on both sides. A lower path, or another reaction altogether, may exist. Any barrier between the gas and the path's start wasn't searched for in DFT.", "zero_point_terms": "They are harmonic, from the vibrations of 12 atoms at and around the reacting bonds, with all the others held. Each is for r²SCAN+rVV10's own states, and needn't suit a method whose value is between others. None is given for a value whose free molecule isn't wholly among those atoms. ", "warnings": "The optimiser's points go through the program's interface for dynamics, which can warn of a trajectory's energy whenever the search jumps to an unrelated structure. A real change of electronic state at a given structure shows against its single point, and is then listed as a doubt."}, "known_errors": ["This sort of step hasn't been checked against measurements. Where 17 of our saddles' energies from the gas were set against experiments, mostly for small molecules on silicon and metals, r²SCAN+rVV10 was off by 0.38 eV on average (70% of their mean size), and too low in 16. On the same structures the error was 0.30 eV (55%) in rev-vdW-DF2, 0.28 eV (51%) in RPBE.", "In 97 random steps of this kind, searched with one potential, a second search with twice the tries found a path more than 0.1 eV lower, or one with no barrier, in 16, where barriers averaged 0.9 eV. Three slower ones hadn't ended, and neither search can find a mechanism that wasn't among its routes.", "On our structures, mostly of non-metals, VASP's single points repeated 133 of r²SCAN+rVV10's barriers to 0.008 eV on average (1% of their mean size), and 159 reaction energies to 0.012 eV (1%). A finer k-mesh moved such values by under 0.01 eV on average (under 1%), and by 0.17 eV at most.", "Energies are electronic ones, extrapolated to no smearing, with no zero-point, thermal or entropy terms and no spin–orbit coupling. They hold for this slab and coverage, and the slab's size wasn't varied for this case."], "reacting_bonds": {"site_and_mechanism": "through a ring of four atoms", "bonds_to_form": ["As112–Sb129", "Si131–O123"], "bonds_to_break": ["Sb129–Si131"], "bonds_free_to_break_or_stay": ["As112–O123"]}, "outcome": "One saddle was found on the path.", "values": [{"quantity": "barrier", "definition": "The energy of the saddle less that of the adsorbed complex. The path itself starts 0.03 eV above the latter, and no barrier between those two was calculated.", "eV": {"r²SCAN+rVV10": 1.6, "HSE06-D3(BJ)": 1.79, "rev-vdW-DF2": 1.66, "RPBE": 2.33, "ωB97M-V": 1.62}, "agreement": "The slab's 4 methods with dispersion span 0.19 eV, or 12% of r²SCAN+rVV10's value.", "zero_point_term_to_add_eV": {"r²SCAN+rVV10": -0.03}}, {"quantity": "saddle's energy from the gas", "definition": "The energy of the saddle less that of the reactants apart. It's negative where the saddle lies below the gas's level.", "eV": {"r²SCAN+rVV10": 0.78, "HSE06-D3(BJ)": 0.71, "rev-vdW-DF2": 0.86, "RPBE": 2.57, "ωB97M-V": 0.73}, "agreement": "The slab's 4 methods with dispersion agree on the sign, and span 0.15 eV, or 19% of r²SCAN+rVV10's value. RPBE, without dispersion, has the same sign as r²SCAN+rVV10."}, {"quantity": "reverse barrier", "definition": "The energy of the saddle less that of the path's end.", "eV": {"r²SCAN+rVV10": 2.02, "HSE06-D3(BJ)": 2.1, "rev-vdW-DF2": 2.0, "RPBE": 2.61, "ωB97M-V": 1.95}, "agreement": "The slab's 4 methods with dispersion span 0.15 eV, or 7% of r²SCAN+rVV10's value.", "zero_point_term_to_add_eV": {"r²SCAN+rVV10": -0.03}}, {"quantity": "largest rise", "definition": "Each method's own largest rise from one state to a later one, between the reactants and the products, among the states that it calculated. In r²SCAN+rVV10 it's from the adsorbed complex to the saddle.", "eV": {"r²SCAN+rVV10": 1.6, "HSE06-D3(BJ)": 1.79, "rev-vdW-DF2": 1.66, "RPBE": 2.57, "ωB97M-V": 1.62}, "agreement": "The slab's 4 methods with dispersion span 0.19 eV, or 12% of r²SCAN+rVV10's value.", "zero_point_term_to_add_eV": {"r²SCAN+rVV10": -0.03}}, {"quantity": "adsorption energy", "definition": "The energy of the adsorbed complex less that of the reactants apart. It's negative where the gas binds, before it reacts. Only places near the reacting sites were searched.", "eV": {"r²SCAN+rVV10": -0.82, "HSE06-D3(BJ)": -1.08, "rev-vdW-DF2": -0.8, "RPBE": 0.24, "ωB97M-V": -0.9}, "agreement": "The slab's 4 methods with dispersion agree on the sign, and span 0.28 eV, or 34% of r²SCAN+rVV10's value. RPBE, without dispersion, has the opposite sign to r²SCAN+rVV10."}, {"quantity": "reaction energy", "definition": "The energy of the products apart less that of the reactants apart. It's negative where the step releases energy. The surface after was relaxed from this path's end, and may not be in its lowest form.", "eV": {"r²SCAN+rVV10": -0.79, "HSE06-D3(BJ)": -0.92, "rev-vdW-DF2": -0.76, "RPBE": -0.47, "ωB97M-V": -0.78}, "agreement": "The slab's 4 methods with dispersion agree on the sign, and span 0.16 eV, or 20% of r²SCAN+rVV10's value. RPBE, without dispersion, has the same sign as r²SCAN+rVV10."}, {"quantity": "reaction energy to the lowest product found", "definition": "The same equation's energy, to the lowest product of a separate search over sites and conformers, which a learned potential proposed and DFT relaxed. No path to that product was calculated. This case's series take this value. Its route or site, before it relaxed: through a ring of four atoms. In it As112 is bonded to O98, O115 and Sb129; Sb129 is bonded to Si157, Si144 and As112. It's the lower of the two in r²SCAN+rVV10, but in RPBE the product of the plain reaction energy lies lower.", "eV": {"r²SCAN+rVV10": -0.96, "HSE06-D3(BJ)": -1.0, "rev-vdW-DF2": -0.86, "RPBE": -0.25, "ωB97M-V": -0.91}, "agreement": "The slab's 4 methods with dispersion agree on the sign, and span 0.14 eV, or 15% of r²SCAN+rVV10's value. RPBE, without dispersion, has the same sign as r²SCAN+rVV10."}, {"quantity": "reaction energy before anything leaves", "definition": "The energy of the path's end less that of the reactants apart.", "eV": {"r²SCAN+rVV10": -1.24, "HSE06-D3(BJ)": -1.4, "rev-vdW-DF2": -1.15, "RPBE": -0.04, "ωB97M-V": -1.22}, "agreement": "The slab's 4 methods with dispersion agree on the sign, and span 0.25 eV, or 20% of r²SCAN+rVV10's value. RPBE, without dispersion, has the same sign as r²SCAN+rVV10."}, {"quantity": "desorption energy of what leaves", "definition": "The energy of the products apart less that of the path's end. It includes the surface's relaxation afterwards, and no barrier to it was searched for.", "eV": {"r²SCAN+rVV10": 0.45, "HSE06-D3(BJ)": 0.48, "rev-vdW-DF2": 0.39, "RPBE": -0.43, "ωB97M-V": 0.44}, "agreement": "The slab's 4 methods with dispersion agree on the sign, and span 0.09 eV, or 20% of r²SCAN+rVV10's value. RPBE, without dispersion, has the opposite sign to r²SCAN+rVV10."}], "notes": ["No rate is given, since the barrier or the vibrations that were calculated don't support one."], "states": {"about": "All of these are r²SCAN+rVV10's, unless a key names another method. An atom's number is its place in the cell, and a bonded neighbour is any atom within about 1.3 times the sum of the covalent radii, which at a saddle can be a mere contact. Energies count from the surface before the step, with any arriving gas far away. An imaginary wavenumber is from DFT's curvature along a direction that the optimiser's model gave, so its size is a lower limit. A slab's gap and edges are those of the whole thin slab at its k-points, surface states and underside included, so they aren't the material's own. Where a molecule has no bound empty level, its LUMO is a state of its box. The dipole is the whole cell's, and is positive where its positive end is on top.", "in_order": [{"state": "the surface before the step", "is": "a minimum", "lengths_Å": {"As112–O123": 1.76}, "bonded_neighbours_Å": {"As112": "O123 1.76, O98 1.78, O115 1.81", "O123": "C122 1.44, As112 1.76"}, "bader_charges_e": {"As112": 1.85, "O123": -1.16}, "gap_eV": {"r²SCAN+rVV10": 5.66, "HSE06-D3(BJ)": 6.72}, "band_edges_from_the_vacuum_eV": {"r²SCAN+rVV10": {"highest_filled": -6.97, "lowest_empty": -1.32}, "HSE06-D3(BJ)": {"highest_filled": -7.8, "lowest_empty": -1.09}}, "dipole_e_Å": 0.17}, {"state": "the arriving gas", "is": "a molecule of Si₃SbC₉H₂₇", "lengths_Å": {"Sb129–Si131": 2.58}, "bonded_neighbours_Å": {"Sb129": "Si131 2.58, Si157 2.58, Si144 2.58", "Si131": "C132 1.88, C130 1.88, C133 1.88, Sb129 2.58"}, "bader_charges_e": {"Sb129": -0.41, "Si131": 2.31}, "homo_lumo_gap_eV": {"r²SCAN+rVV10": 4.91, "HSE06-D3(BJ)": 4.94}}, {"state": "the adsorbed complex", "is": "a minimum off the path, the lowest that was found with the gas whole, which may lie at another site", "energy_eV": -0.82, "lengths_Å": {"Sb129–Si131": 2.57, "Sb129–H101": 2.51, "Sb129–O97": 3.45}, "bonded_neighbours_Å": {"O97": "H101 0.98, Si73 1.62", "H101": "O97 0.98", "Sb129": "Si144 2.57, Si157 2.57, Si131 2.57", "Si131": "C130 1.87, C132 1.87, C133 1.88, Sb129 2.57"}, "bader_charges_e": {"O97": -1.48, "H101": 0.59, "Sb129": -0.53, "Si131": 2.38, "sum over the atoms from the gas": 0.09}, "gap_eV": {"r²SCAN+rVV10": 4.12, "HSE06-D3(BJ)": 4.79}, "dipole_e_Å": 0.63}, {"state": "the path's start", "is": "a minimum", "energy_eV": -0.79, "lengths_Å": {"As112–Sb129": 4.67, "Si131–O123": 4.42, "Sb129–Si131": 2.58, "As112–O123": 1.76}}, {"state": "the saddle", "is": "a saddle", "energy_eV": 0.78, "lengths_Å": {"As112–Sb129": 3.49, "Si131–O123": 1.92, "Sb129–Si131": 3.15, "As112–O123": 1.9}, "angles_deg": {"Si131–Sb129–As112": 60, "O123–As112–Sb129": 65, "Sb129–Si131–O123": 74, "As112–O123–Si131": 120}, "imaginary_wavenumber_per_cm": 62, "bonded_neighbours_Å": {"As112": "O98 1.75, O115 1.80, O123 1.90", "O123": "C122 1.47, As112 1.90, Si131 1.92", "Sb129": "Si144 2.57, Si157 2.57, Si131 3.15", "Si131": "C133 1.87, C132 1.89, C130 1.90, O123 1.92, Sb129 3.15"}, "bader_charges_e": {"As112": 1.82, "O123": -1.3, "Sb129": -0.57, "Si131": 2.75}, "gap_eV": {"r²SCAN+rVV10": 2.22, "HSE06-D3(BJ)": 2.78}, "dipole_e_Å": 0.32}, {"state": "the path's end", "is": "a minimum", "energy_eV": -1.24, "lengths_Å": {"As112–Sb129": 2.65, "Si131–O123": 1.65, "Sb129–Si131": 7.55, "As112–O123": 6.82}, "bonded_neighbours_Å": {"As112": "O98 1.79, O115 1.82, Sb129 2.65", "O123": "C122 1.43, Si131 1.65", "Sb129": "Si144 2.59, Si157 2.59, As112 2.65", "Si131": "O123 1.65, C132 1.86, C133 1.87, C130 1.87"}, "bader_charges_e": {"As112": 1.07, "O123": -1.42, "Sb129": -0.23, "Si131": 3.05}, "gap_eV": {"r²SCAN+rVV10": 3.48, "HSE06-D3(BJ)": 4.14}, "dipole_e_Å": 0.52}, {"state": "the surface after the step", "is": "a minimum", "lengths_Å": {"As112–Sb129": 2.68}, "bonded_neighbours_Å": {"As112": "O98 1.80, O115 1.81, Sb129 2.68", "Sb129": "Si144 2.58, Si157 2.59, As112 2.68"}, "bader_charges_e": {"As112": 1.09, "Sb129": -0.22}, "gap_eV": {"r²SCAN+rVV10": 3.53, "HSE06-D3(BJ)": 4.2}, "band_edges_from_the_vacuum_eV": {"r²SCAN+rVV10": {"highest_filled": -5.14, "lowest_empty": -1.61}, "HSE06-D3(BJ)": {"highest_filled": -5.48, "lowest_empty": -1.29}}, "dipole_e_Å": 0.47}, {"state": "the leaving gas", "is": "a molecule of SiC₅H₁₄O", "lengths_Å": {"Si131–O123": 1.65}, "bonded_neighbours_Å": {"O123": "C122 1.42, Si131 1.65", "Si131": "O123 1.65, C133 1.86, C130 1.87, C132 1.87"}, "bader_charges_e": {"O123": -1.42, "Si131": 3.05}, "homo_lumo_gap_eV": {"r²SCAN+rVV10": 6.22, "HSE06-D3(BJ)": 6.65}}]}, "structures": {"about": "Positions in Å of the reacting groups and the atoms that hold them, with the vacuum along +z. The slab is periodic in its plane, so two bonded atoms may be printed a cell apart. The minima and saddles are r²SCAN+rVV10's.", "the path's start": "O98 1.27 11.36 13.73; As112 1.83 11.08 15.39; O115 2.19 12.84 15.56; C121 -2.11 11.45 16.25; C122 -0.78 11.99 15.80; O123 0.24 11.03 16.15; H124 -2.33 10.51 15.75; H125 -2.13 11.28 17.33; H126 -2.90 12.17 16.00; H127 -0.77 12.16 14.72; H128 -0.55 12.94 16.30; Sb129 1.00 6.84 17.15; C130 1.50 9.88 19.07; Si131 0.97 8.12 19.39; C132 2.12 7.40 20.68; C133 -0.79 8.11 20.03; H134 2.51 9.92 18.64; H135 1.52 10.44 20.01; H136 0.82 10.38 18.38; H137 1.92 6.34 20.89; H138 2.01 7.95 21.62; H139 3.16 7.48 20.37; H140 -1.13 7.10 20.28; H141 -1.48 8.52 19.29; H142 -0.87 8.71 20.94; C143 -1.77 4.63 17.79; Si144 0.10 4.55 17.96; C145 0.52 4.11 19.73; C146 0.75 3.23 16.80; H147 -2.22 3.68 18.10; H148 -2.20 5.43 18.39; H149 -2.05 4.80 16.75; H150 1.60 4.08 19.90; H151 0.09 4.81 20.44; H152 0.12 3.11 19.95; H153 0.23 2.29 17.00; H154 0.56 3.50 15.76; H155 1.82 3.05 16.92; C156 3.74 5.42 15.37; Si157 3.50 6.23 17.03; C158 4.48 7.82 17.16; C159 4.08 5.04 18.36; H160 3.34 6.03 14.56; H161 4.81 5.25 15.17; H162 3.24 4.45 15.33; H163 5.55 7.62 16.98; H164 4.16 8.54 16.41; H165 4.39 8.28 18.14; H166 5.15 4.85 18.23; H167 3.56 4.08 18.30; H168 3.94 5.43 19.37", "the saddle": "O98 1.19 11.22 13.90; As112 2.07 11.10 15.42; O115 2.41 12.86 15.41; C121 -1.71 11.27 15.51; C122 -0.59 12.13 16.04; O123 0.51 11.28 16.50; H124 -1.34 10.61 14.74; H125 -2.16 10.66 16.29; H126 -2.48 11.92 15.08; H127 -0.20 12.79 15.27; H128 -0.89 12.74 16.89; Sb129 0.67 8.08 16.47; C130 1.04 12.35 18.92; Si131 0.52 10.63 18.31; C132 1.63 9.62 19.45; C133 -1.29 10.46 18.76; H134 2.13 12.44 18.91; H135 0.74 12.44 19.97; H136 0.63 13.20 18.38; H137 1.26 8.59 19.54; H138 1.66 10.10 20.43; H139 2.65 9.57 19.07; H140 -1.78 9.58 18.36; H141 -1.87 11.34 18.49; H142 -1.32 10.38 19.86; C143 -2.63 6.83 17.06; Si144 -0.90 6.53 17.78; C145 -0.95 6.82 19.64; C146 -0.54 4.70 17.55; H147 -3.39 6.26 17.58; H148 -2.91 7.89 17.08; H149 -2.63 6.51 16.01; H150 0.01 6.57 20.09; H151 -1.18 7.85 19.90; H152 -1.71 6.17 20.09; H153 -1.23 4.12 18.18; H154 -0.66 4.36 16.52; H155 0.48 4.44 17.86; C156 3.14 5.52 15.72; Si157 2.87 6.86 17.01; C158 4.29 8.10 16.90; C159 2.98 6.07 18.72; H160 3.10 5.94 14.71; H161 4.12 5.05 15.85; H162 2.38 4.74 15.78; H163 5.25 7.57 16.95; H164 4.26 8.63 15.95; H165 4.26 8.82 17.71; H166 3.94 5.56 18.82; H167 2.19 5.34 18.90; H168 2.93 6.83 19.51", "the path's end": "O98 1.17 11.33 13.73; As112 2.10 10.93 15.20; O115 1.74 12.60 15.84; C121 -5.10 11.58 15.78; C122 -5.07 13.08 15.87; O123 -4.76 13.47 17.22; H124 -4.14 11.16 16.08; H125 -5.88 11.16 16.42; H126 -5.31 11.27 14.75; H127 -4.32 13.49 15.19; H128 -6.04 13.50 15.59; Sb129 0.42 9.20 16.28; C130 -2.96 15.71 16.85; Si131 -4.53 15.05 17.64; C132 -4.37 15.04 19.50; C133 -5.97 16.10 17.09; H134 -2.07 15.23 17.26; H135 -2.87 16.79 17.00; H136 -2.98 15.51 15.78; H137 -5.29 14.68 19.97; H138 -4.17 16.04 19.88; H139 -3.55 14.39 19.81; H140 -6.90 15.77 17.56; H141 -6.12 16.06 16.01; H142 -5.82 17.15 17.36; C143 -2.67 9.84 17.95; Si144 -1.20 10.87 17.42; C145 -1.61 12.09 16.07; C146 -0.56 11.79 18.91; H147 -3.46 10.50 18.35; H148 -3.10 9.27 17.13; H149 -2.39 9.14 18.74; H150 -0.72 12.65 15.80; H151 -1.99 11.60 15.17; H152 -2.38 12.78 16.42; H153 -1.32 12.50 19.23; H154 -0.36 11.12 19.75; H155 0.35 12.35 18.70; C156 1.96 6.60 18.21; Si157 2.17 8.45 18.04; C158 3.89 8.81 17.38; C159 1.96 9.25 19.72; H160 2.09 6.10 17.25; H161 2.69 6.19 18.91; H162 0.96 6.35 18.58; H163 4.63 8.32 18.02; H164 4.03 8.44 16.36; H165 4.12 9.88 17.38; H166 2.72 8.87 20.41; H167 0.99 9.03 20.15; H168 2.07 10.34 19.67"}, "run_times": ["search for the lowest product with the learned potential PET-MAD and D3(BJ), 2 runs (137 to 168 atoms): 1,054 to 1,186 s each on 16 vCPUs (AMD EPYC).", "first guesses at the step's saddles with the learned potential PET-MAD and D3(BJ), 2 runs (137 to 168 atoms): 597 to 810 s each on 16 vCPUs (AMD EPYC).", "relaxations with a learned potential, and not DFT, 3 runs (128 to 168 atoms): 19 to 57 s each on one shared H100.", "checks of the proposed structures with the learned potential PET-MAD and D3(BJ), 3 runs (137 to 168 atoms): 58 to 516 s each on 8 vCPUs (AMD EPYC, Intel Xeon).", "r²SCAN+rVV10 relaxation in our DFT code, with the learned potential PET-MAD choosing the steps, 16 runs (112 to 168 atoms): 32 to 409 s each on 16 vCPUs (AMD EPYC, Intel Xeon).", "r²SCAN+rVV10 single point in our DFT code, with a search for lower electronic states, 19 runs (112 to 168 atoms): 43 to 233 s each on 16 vCPUs (AMD EPYC, AMD EPYC 9755, Intel Xeon, Intel Xeon 6975P-C, Intel Xeon Platinum 8488C).", "r²SCAN+rVV10 relaxation of a molecule in our DFT code, with the learned potential PET-MAD choosing the steps, 2 runs (25 to 40 atoms): 32 to 39 s each on 16 vCPUs (AMD EPYC).", "r²SCAN+rVV10 single point of a molecule in our DFT code, with a search for lower electronic states, 2 runs (25 to 40 atoms): 31 to 91 s each on 16 vCPUs (AMD EPYC, Intel Xeon).", "search for the step's paths with the learned potential PET-MAD and D3(BJ) (168 atoms): 15,375 s on 16 vCPUs (AMD EPYC).", "searches for saddles and their ends with a learned potential, and not DFT, 3 runs (168 atoms): 31 to 274 s each on one shared H100.", "turning groups about their bonds, with no energies: 3 s on 4 vCPUs (Intel Xeon).", "r²SCAN+rVV10 search for saddles and their ends in our DFT code, with the learned potential PET-MAD choosing the steps (168 atoms): 4,816 s on 16 vCPUs (Intel Xeon).", "r²SCAN+rVV10 relaxation of a molecule in our DFT code, with the learned potential PET-MAD choosing the steps (21 atoms): 73 s on 8 vCPUs (Intel Xeon).", "r²SCAN+rVV10 single point of a molecule in our DFT code, with a search for lower electronic states (21 atoms): 85 s on 8 vCPUs (Intel Xeon).", "rev-vdW-DF2 single point in our DFT code, with a search for lower electronic states, 2 runs (128 to 147 atoms): 45 to 51 s each on 16 vCPUs (AMD EPYC).", "RPBE single point in our DFT code, with a search for lower electronic states, 2 runs (128 to 147 atoms): 29 to 62 s each on 16 vCPUs (AMD EPYC, Intel Xeon 6975P-C).", "HSE06-D3(BJ) single point in our DFT code, with a search for lower electronic states (147 atoms): 19 s on one H100.", "ωB97M-V single point in our DFT code, with a search for lower electronic states (147 atoms): 46 s on one H100.", "rev-vdW-DF2 single point of a molecule in our DFT code, with a search for lower electronic states (40 atoms): 25 s on 16 vCPUs (AMD EPYC).", "RPBE single point of a molecule in our DFT code, with a search for lower electronic states (40 atoms): 51 s on 16 vCPUs (Intel Xeon).", "HSE06-D3(BJ) single point of a molecule in our DFT code, with a search for lower electronic states (40 atoms): 102 s on 16 vCPUs (AMD EPYC).", "ωB97M-V single point of a molecule in our DFT code, with a search for lower electronic states (40 atoms): 185 s on 16 vCPUs (AMD EPYC).", "rev-vdW-DF2 single point of a molecule in our DFT code, with a search for lower electronic states (21 atoms): 40 s on 8 vCPUs (AMD EPYC 9755).", "RPBE single point of a molecule in our DFT code, with a search for lower electronic states (21 atoms): 19 s on 8 vCPUs (AMD EPYC 9755).", "HSE06-D3(BJ) single point of a molecule in our DFT code, with a search for lower electronic states (21 atoms): 17 s on one H100.", "ωB97M-V single point of a molecule in our DFT code, with a search for lower electronic states (21 atoms): 20 s on one H100.", "HSE06-D3(BJ) single point in our DFT code, with a search for lower electronic states (128 atoms): 17 s on one H200.", "ωB97M-V single point in our DFT code, with a search for lower electronic states (128 atoms): 31 s on one H200.", "rev-vdW-DF2 single points on 4 structures in our DFT code, with a search for lower electronic states (168 atoms): 225 s on 16 vCPUs (AMD EPYC).", "RPBE single points on 4 structures in our DFT code, with a search for lower electronic states (168 atoms): 534 s on 16 vCPUs (Intel Xeon).", "HSE06-D3(BJ) single points on 4 structures in our DFT code, with a search for lower electronic states (168 atoms): 63 s on one H100.", "ωB97M-V single points on 4 structures in our DFT code, with a search for lower electronic states (168 atoms): 179 s on one H100.", "r²SCAN+rVV10 force constants by finite differences in our DFT code, 6 runs (40 to 168 atoms): 236 to 2,395 s each on 16 vCPUs (AMD EPYC, Intel Xeon, Intel Xeon 6975P-C).", "r²SCAN+rVV10 force constants by finite differences in our DFT code (21 atoms): 291 s on 8 vCPUs (AMD EPYC 9755)."]}